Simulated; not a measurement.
{"material": "amorphous La₂Si₂O₇", "defect": "interstitial Na", "method": "These results are calculated by density functional theory, in the hybrid HSE06 unless a key names another functional. The film is modelled by 6 periodic cells, with no surface, which were chosen from 8 for a low energy, a wide gap and few dangling bonds. First the learned potential PET-MAD-S 1.6 quenched them from the melt at about 70 K/ps, with springs to keep hot anions from pairing. r²SCAN then aged each by keeping whichever of over 100 local disturbances lowered it, and r²SCAN+rVV10 relaxed it to zero stress. Plain r²SCAN then relaxed its atoms once more. Each site is a random hollow of a cell. The film only relaxes about the defect, and isn't melted or annealed with it, so an impurity that was there during growth may be bonded otherwise. The search can move the defect by a bond or more, and to another place at each charge. Our plane-wave PAW DFT code relaxed each charge at fixed volume and spin, first in r²SCAN (500 eV) from distorted starts and from the neighbouring charges' structures, and then in HSE06 (450 eV) from the best of those, at Γ. Spin–orbit coupling and zero-point motion are left out. Charged cells have Kumagai and Oba's correction, and vertical levels that of Gake et al., both in our own code, with the film's dielectric constants from perturbation theory in r²SCAN, at Γ in one to three of its cells.", "known_error": "In our tests, mostly on vacancies, H and main-group guests in oxides and nitrides, a site's thermodynamic level in HSE06 moved by 0.05 eV in VASP at the same structures (root mean square), by 0.2 in a cell four times as large, and by 0.2 with 60% more starts, which moved a mean of six sites by 0.1. Most hardly moved, and a few by 1 eV or more. Those starts moved HSE06's vertical levels by 0.4 eV, and formation energies in both HSE06 and r²SCAN by 0.2, apart from two sites in Si₃N₄. Where we compared them, HSE06's gaps of such cells lay from about 1.5 eV under measured ones (SiO₂ and AlN) to about 1 over (Nb₂O₅), so whether a level near an edge is in a real film's gap isn't settled.", "check_against_measurements": "In HSE06, eleven vertical levels in amorphous oxides were 0.9 eV from measured absorption, photoemission and detrapping energies (root mean square), which misses our bar of 0.6, though an absorption also has the attraction that these leave out. The error in a change was 1.2 eV, against 2.1 for predicting none. HSE06's thermodynamic levels in two silicate glasses failed against redox potentials in melts: under 80% of pairs were in order, and changes were worse than predicting none. A melt compensates each charge and these cells don't, and the errors follow the defect's charge, by about 1 eV for each unit.", "definitions": "A level is the Fermi level at which two relaxed charges are equal in energy, whatever barrier lies between them. A vertical level keeps the atoms of its first charge, and has no attraction between electron and hole. Each method's edges are its own highest filled and lowest empty levels of the same cell with nothing added. They can be tail states, and they and the film's own traps can lie on the miscoordinated atoms that a fast quench leaves. U is the level at which a charge gains an electron less that at which it loses one. It is given only at sites where every carrier is on or beside the defect, and the spin on the Na changes in both steps with no bond between anions made or broken, so its mean needn't be the difference of the mean levels. A carrier counts as spread if under about half of it lies in a sphere of 15 atoms' volume. So small a cell can't hold a shallow, hydrogen-like state. A state with no unpaired electron is spin-restricted. Each method has its own state of each charge, which is the lowest that it found, except that one with a spread carrier has to be 0.7 eV lower to count, and one with a carrier trapped elsewhere 0.5 eV. Charges that weren't tried can be lower, as the film itself can trap further carriers. A bond is any contact within 0.45 Å of the covalent radii's sum that no third atom bridges at over 80°. Formation energies have the Fermi level at the method's own valence edge, and exchange atoms with bcc Na. They leave out what the glass itself gained, where undoing the defect shows a gain. If the Na held all the change, its formal valence would be the charge. An atom's spin or share is that in its Voronoi cell.", "charges_tried": ["+1", "0"], "site": "4 of 6", "place_angstrom": [9.05, 9.33, 7.18], "the_host_cells_atoms_by_number_of_bonds_in_r2scan": {"La": {"7": 9, "8": 11}, "O": {"2": 6, "3": 37, "4": 27}, "Si": {"4": 20}}, "structure_before_relaxing_made_from_the_r2scan_host": {"lattice_angstrom": [[11.594, 0.433, 0.045], [0.423, 11.785, 0.27], [0.039, 0.266, 11.547]], "positions_angstrom": {"La1": [11.69, 1.93, 10.13], "La2": [5.4, 6.69, 3.81], "La3": [5.54, 3.78, 9.03], "La4": [1.68, 7.11, 2.46], "La5": [2.42, 5.55, 10.55], "La6": [10.77, 10.12, 4.49], "La7": [8.14, 5.8, 6.64], "La8": [7.86, 1.91, 0.59], "La9": [6.94, 9.87, 1.71], "La10": [2.31, 8.51, 5.87], "La11": [8.22, 9.17, 9.61], "La12": [11.23, 7.42, 8.13], "La13": [4.3, 11.31, -0.35], "La14": [8.88, 5.69, 10.52], "La15": [5.72, 9.76, 6.34], "La16": [11.24, 1.86, 6.17], "La17": [9.52, 6.13, 2.95], "La18": [7.69, 0.69, 6.08], "La19": [2.5, 3.75, 3.77], "La20": [3.79, 1.37, 6.9], "O21": [11.83, 5.57, 4.06], "O22": [1.17, 5.06, 8.59], "O23": [5.04, 6.18, 0.65], "O24": [7.42, 1.89, 9.53], "O25": [5.51, 12.78, 9.32], "O26": [6.96, 2.61, 4.5], "O27": [6.04, 2.8, 6.89], "O28": [5.96, 5.86, 8.06], "O29": [0.39, 9.15, 11.38], "O30": [3.55, 8.46, 3.29], "O31": [6.94, 7.68, 5.48], "O32": [5.33, 1.5, 0.43], "O33": [8.02, 8.3, 3.1], "O34": [1.81, 0.94, 11.66], "O35": [9.4, 1.95, 4.73], "O36": [0.67, 3.67, 10.91], "O37": [2.05, 1.39, 5.09], "O38": [5.17, 3.83, 1.8], "O39": [0.91, 8.43, 4.11], "O40": [6.08, 4.99, 5.26], "O41": [8.93, 7.01, 8.53], "O42": [1.37, 4.0, 6.07], "O43": [10.89, 7.77, 1.8], "O44": [10.59, 5.49, 6.58], "O45": [0.71, 11.15, 8.43], "O46": [10.34, 11.55, 6.72], "O47": [8.82, 4.54, 4.57], "O48": [3.11, 2.29, 1.72], "O49": [8.54, 3.02, 2.39], "O50": [0.53, 2.5, 1.81], "O51": [6.31, 8.57, 8.31], "O52": [4.29, 7.69, 7.0], "O53": [1.46, 4.9, 1.29], "O54": [5.73, 9.53, 3.85], "O55": [9.49, 2.04, 7.83], "O56": [4.49, 10.74, 1.95], "O57": [4.0, 3.8, 10.99], "O58": [3.32, 5.77, 3.69], "O59": [3.26, 3.56, 8.01], "O60": [9.45, 9.68, 0.51], "O61": [6.91, 4.52, 11.41], "O62": [11.02, 10.83, 2.35], "O63": [8.01, 4.22, 8.55], "O64": [0.96, 11.17, 5.2], "O65": [8.16, 10.04, 5.28], "O66": [7.0, 11.34, 10.95], "O67": [2.44, 0.51, 9.03], "O68": [9.53, 3.19, 10.31], "O69": [7.12, 7.39, 10.9], "O70": [3.52, 10.73, 4.56], "O71": [10.12, 7.74, 10.82], "O72": [5.87, 11.94, 6.24], "O73": [5.31, 8.88, 0.04], "O74": [7.66, 11.35, 8.43], "O75": [1.63, 0.33, 2.7], "O76": [1.45, 7.59, 9.46], "O77": [4.32, 2.97, 4.97], "O78": [2.56, 7.76, 11.76], "O79": [3.18, 10.48, 7.41], "O80": [0.26, 9.03, 6.87], "O81": [9.88, 0.77, 11.46], "O82": [1.09, 6.57, 6.18], "O83": [2.54, 9.91, 10.04], "O84": [10.27, 9.83, 8.85], "O85": [8.49, 11.58, 1.96], "O86": [7.05, 5.7, 2.22], "O87": [4.61, 7.21, 9.77], "O88": [10.37, 4.9, 1.03], "O89": [0.79, 2.45, 7.99], "O90": [9.53, 7.72, 5.08], "Si91": [0.27, 3.86, 0.87], "Si92": [10.62, 8.49, 0.39], "Si93": [7.01, 12.23, 9.6], "Si94": [9.93, 11.14, 1.26], "Si95": [1.67, 3.8, 7.73], "Si96": [8.14, 8.49, 4.73], "Si97": [11.13, 10.62, 7.77], "Si98": [1.75, 8.6, 10.66], "Si99": [2.35, 10.9, 8.71], "Si100": [4.25, 9.9, 3.3], "Si101": [8.48, 3.08, 3.99], "Si102": [5.8, 3.42, 5.39], "Si103": [5.27, 7.3, 8.23], "Si104": [6.13, 5.0, 1.11], "Si105": [5.52, 7.63, 11.11], "Si106": [1.83, 0.02, 4.26], "Si107": [8.7, 2.83, 8.96], "Si108": [11.91, 5.7, 5.68], "Si109": [1.73, 1.4, 1.53], "Si110": [4.41, 2.76, 0.8], "Na111": [9.05, 9.33, 7.18]}}, "gap_in_hse06_ev": 5.71, "gap_in_r2scan_ev": 4.49, "levels": [{"charges": "+1/0", "above_valence_edge_in_hse06_ev": 4.98, "below_conduction_edge_in_hse06_ev": 0.73, "above_valence_edge_in_r2scan_ev": 4.05, "notes_on_hse06": ["Here a carrier lies mainly on the film's atoms beyond the defect's first neighbours at charge 0, in a trap that the film has anyway or that the defect made."]}], "states_in_hse06": [{"charge": "+1", "unpaired_electrons": 0, "lowest_of_the_charges_tried_at_fermi_levels": "below 4.98 eV", "formation_energy_in_r2scan_ev": -2.54, "correction_included_in_hse06_ev": 0.19, "bonds_of_the_added_Na": "O at 2.27, O at 2.32, O at 2.34, O at 2.49, O at 2.57 Å", "unpaired_electrons_tried_in_either_method": [0], "starts": {"HSE06": 1, "r²SCAN": 7}, "largest_force_ev_per_angstrom": 0.024, "relaxed_positions_of_atoms_that_moved_over_0.15_angstrom": {"La9": [6.87, 10.08, 1.78], "La11": [8.15, 9.28, 9.95], "O30": [3.66, 8.38, 3.44], "O33": [7.91, 8.34, 2.98], "O51": [6.48, 8.6, 8.24], "O54": [5.73, 9.79, 3.85], "O56": [4.32, 10.61, 1.89], "O69": [7.18, 7.26, 10.78], "O73": [5.61, 8.87, 0.02], "O84": [10.12, 9.77, 8.79], "Si96": [8.05, 8.51, 4.58], "Na111": [8.76, 8.91, 7.1]}}, {"charge": "0", "unpaired_electrons": 1, "carriers": "some trapped elsewhere in the film", "lowest_of_the_charges_tried_at_fermi_levels": "above 4.98 eV", "formation_energy_in_r2scan_ev": 1.51, "bonds_of_the_added_Na": "O at 2.30, O at 2.35, O at 2.37, O at 2.53, O at 2.55, O at 2.69 Å", "atoms_with_most_spin": [{"atom": "La15", "spin": 0.26, "from_the_added_atom_angstrom": 3.3, "bonds": "O at 2.25, O at 2.47, O at 2.50, O at 2.51, O at 2.53, O at 2.75, O at 2.93, O at 3.00 Å"}, {"atom": "La10", "spin": 0.2, "from_the_added_atom_angstrom": 5.4, "bonds": "O at 2.27, O at 2.28, O at 2.40, O at 2.42, O at 2.58, O at 2.97 Å"}, {"atom": "La2", "spin": 0.18, "from_the_added_atom_angstrom": 5.2, "bonds": "O at 2.28, O at 2.44, O at 2.52, O at 2.55, O at 2.63, O at 2.89, O at 3.01, O at 3.14 Å"}], "other_minima": [{"uncorrected_energy_over_this_in_hse06_ev": 0.19, "unpaired_electrons": 1}], "unpaired_electrons_tried_in_either_method": [1], "starts": {"HSE06": 3, "r²SCAN": 14}, "largest_force_ev_per_angstrom": 0.013, "relaxed_positions_of_atoms_that_moved_over_0.15_angstrom": {"La6": [10.88, 10.02, 4.47], "La9": [6.9, 10.07, 1.83], "La10": [2.36, 8.29, 6.03], "La11": [8.16, 9.3, 9.96], "La15": [5.49, 9.59, 6.28], "La18": [7.56, 0.57, 5.97], "O21": [11.76, 5.44, 4.07], "O23": [5.15, 6.25, 0.83], "O28": [6.08, 5.86, 8.21], "O30": [3.66, 8.44, 2.81], "O35": [9.31, 2.0, 4.92], "O39": [1.12, 8.47, 4.14], "O49": [8.65, 2.99, 2.49], "O52": [4.27, 7.63, 7.31], "O55": [9.79, 1.98, 8.16], "O64": [0.81, 11.27, 5.11], "O68": [9.5, 3.28, 10.43], "O70": [3.34, 10.61, 4.45], "O71": [10.03, 7.8, 10.93], "O72": [5.78, 11.82, 6.24], "O73": [5.52, 8.94, 0.09], "O79": [3.09, 10.35, 7.4], "O82": [0.94, 6.51, 6.15], "O84": [10.12, 9.74, 8.78], "O87": [4.72, 7.23, 9.93], "Si103": [5.4, 7.31, 8.4], "Si105": [5.62, 7.65, 11.25], "Na111": [8.64, 8.93, 7.13]}}]}